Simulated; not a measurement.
{"formula": "TeI", "space_group": "C2/m", "property": "spin–orbit splittings at the band edges", "method": {"name": "r²SCAN with spin–orbit coupling", "program": "dft", "known_error": "In our tests on 11 semiconductors with no atom heavier than tellurium, r²SCAN's split-off energies were typically 5% under the measured ones (in Carrier and Wei, arXiv:cond-mat/0403409), while its gaps are usually too narrow, and its spin splittings have had only one test against measurement (Sakano et al., arXiv:1205.3005)."}, "notes": ["The bands, and so the gap, were made self-consistent with spin–orbit coupling, with no atom moved.", "The crystal has an inversion, which with time reversal keeps every level twofold, so no band's spins are split.", "Coordinates of k are in the reciprocal axes of the conventional cell.", "The remaining notes are on the crystal's structure and ground state.", "With spin–orbit coupling a gap in r²SCAN+rVV10 is usually too narrow, so it needn't be nearer the real one than the gap without."], "caution": "The crystal's structure or ground state is in some doubt; see the notes after the results.", "structure": {"cell": {"a": 15.622, "b": 4.199, "c": 12.144, "beta": 128.93}, "sites": [["Te", "4i", 0.0813, 0, 0.3433], ["Te", "4i", 0.302, 0, 0.6833], ["I", "4i", 0.1049, 0, 0.9403], ["I", "4i", 0.3431, 0, 0.3122]], "relaxed_in": "r²SCAN+rVV10", "starting_structure": "a measured one from the Crystallography Open Database"}, "values": {"r²SCAN_gap_without_the_coupling_eV": 0.93, "r²SCAN_gap_with_the_coupling_eV": 0.77, "valence_top_at": "near k = (0.01, 0.05, 0.33)", "conduction_bottom_at": "near k = (1, 0, −0.33)", "valence_spin_splitting_meV": 0, "valence_spin_splitting_coefficient_α_eV_Å": 0, "conduction_spin_splitting_meV": 0, "conduction_spin_splitting_coefficient_α_eV_Å": 0}, "measured": ["Measured: band gap 0.78 eV (β, single crystal, thermal gap from conductivity, electrical conductivity vs temperature)."], "ground_state": {"method": "r²SCAN+rVV10", "program": "dft", "energy_above_hull_meV_per_atom": 0, "magnetic_order": "none"}, "notes_on_the_results": {"notes": ["Without the coupling, neither edge is a threefold level that lies clear of the other bands, so no split-off energy is given.", "The remaining notes are on the crystal's structure and ground state.", "At its size, the gap in r²SCAN+rVV10 is typically 20 to 40% too narrow, by our tests, and can be under half the real one."]}, "run_times": {"this_property": ["r²SCAN single point, 2 runs (8 atoms): 9 s (36 k-points) and 14 s (120 k-points) on 4 vCPUs (Intel Xeon).", "r²SCAN single point with band energies, 3 runs (8 atoms, 81 k-points): from 13 s (bands at 15 k-points) to 37 s (bands at 133 k-points) on 4 vCPUs (Intel Xeon 6975P-C), summing to 66 s.", "r²SCAN+SOC single point with band energies (8 atoms, 60 k-points, with a search for the band edges over many further k-points): 18 s on 16 vCPUs (AMD EPYC).", "Together these used 11 vCPU-minutes."]}}